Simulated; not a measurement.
{"step": "CCCHCO* → CHCC* + CO*", "face": "CoSi₂(111)", "about": "Part of a network of reactions for the thermal atomic layer deposition of CoSi2 on itself. The slab was cut from the crystal at rev-vdW-DF2's lattice (a = 5.349 Å), and is 10.7 Å thick, with its lowest 50% of atoms held and Si outermost. In rev-vdW-DF2 it had the lowest surface energy of 18 endings of 9 low-index faces that aren't polar, each in its smallest cell, at chemical potentials midway between those of the film's equilibria with its two neighbouring solids. In rev-vdW-DF2's tests of this slab with Cl, CO and an adatom, a finer k-mesh than the energies' moved an energy of adsorption by up to 0.02 eV (1.6%), a wider cell (where the site was the same) by 0.01 eV (1.2%), and more held layers by 0.09 eV (7.5%), where the percentages are of those energies' mean size.", "method": "Plane-wave PAW DFT in our DFT code. rev-vdW-DF2 made the structures and vibrations, from starts that learned potentials proposed, and r²SCAN+rVV10, optB88-vdW and RPBE are single points on those structures. optB88-vdW is close kin to rev-vdW-DF2, so their agreement shows little, and RPBE has no dispersion, so it binds large fragments too weakly. A star marks what is adsorbed. Each fragment is alone in its cell on a clean face, where a film that grows is crowded and rough. Energies are electronic, with no zero-point energy unless they say so. The slab is Co36Si72, with its lowest 54 atoms held, in a cell of 1.12 nm² by 27.5 Å, with a dipole correction. Its k-mesh is 2×2 shifted for structures and 3×3 shifted for energies, which are extrapolated from a Gaussian smearing of 0.2 eV. Each energy had a search for lower electronic states. rev-vdW-DF2's also tested for a magnet, and the other methods have spin only where it found one. Wavenumbers are with the slab held still, so by the reduced mass the stretch of a bond to one of its atoms is too low, by up to about half where that atom is much the lighter. Reactants and products are each at their lowest found, and apart, from runs that aren't among those timed here. Atoms count as bonded within 1.22 times the sum of their covalent radii plus 0.1 Å, and hollows of different stacking aren't told apart.", "search": "The learned potential PET-MAD began 18 scans and 40 guesses with the bonds half made, and refined the lowest, which it also tried at 24 other places. Another learned potential climbed from 32 copies of the lowest tops. DFT tried 3 of the lowest paths, and a lower one may exist. Moves between sites and conformers are taken to be faster than the step. One calculator jumped between all these structures, which is the likely cause of any warning on its trajectory's energy.", "known_errors": ["Against 15 barriers of small molecules on Ru, Rh, Ir and NiAl, derived from measurements (three are those of functionals that match molecular beams, one of them RPBE), the mean absolute error was 0.41 eV (46% of the mean size) in rev-vdW-DF2, 0.50 (55%) in r²SCAN+rVV10, 0.35 (39%) in optB88-vdW and 0.16 (18%) in RPBE. On average rev-vdW-DF2 put the 7 from the gas 0.56 eV (77%) too low, the 5 splittings on the surface 0.29 eV (31%) too low and the 3 recombinations 0.28 eV (22%) too high. In rev-vdW-DF2, 29 differences between them of over 0.2 eV (0.87 on average) were 58% off, and 86% had the right sign. So rev-vdW-DF2 missed our pass mark (0.2 eV and 25%, with differences under 50% off and 85% right in sign). RPBE met it. Trends between faces are barely tested. No measured case had a halogen, a precursor or a large ligand, or was on Mo or a silicide.", "A random 162 steps were searched again on PET-MAD alone, about three times as hard and from another seed. In rev-vdW-DF2 its top was over 0.1 eV lower (about 14% of a typical barrier) in 24, and that much higher in 11. Only 10 of the lower ones were converged saddles that lead to the products, and those were at most 0.5 eV lower.", "As a test of the program alone, VASP made r²SCAN+rVV10 single points on the same structures for 1099 steps of smaller fragments without spin. Its barriers differed from our DFT code's by a mean 0.004 eV (0.6% of their mean size), and by at most 0.03."], "outcome": "The top is a saddle that was converged on DFT's forces, with a negative curvature along its mode. DFT relaxations from its two sides gave the structures before and after it. Those could stop at 0.05 eV/Å, so either may be a shelf and no true minimum.", "top_above_the_reactants_eV": {"rev-vdW-DF2": 1.04, "r²SCAN+rVV10": 0.98, "optB88-vdW": 1.02, "RPBE": 0.91, "range": "0.13 eV, 13% of their mean size (0.06 eV without RPBE)"}, "reaction_energy_eV": {"rev-vdW-DF2": -0.27, "r²SCAN+rVV10": -0.44, "optB88-vdW": -0.15, "RPBE": -0.37, "range": "0.29 eV, 94% of their mean size (0.29 eV without RPBE)", "signs": "agree"}, "rates": {"about": "By transition-state theory, at kT/h over the highest in free energy of the top and the two sides, with no tunnelling, diffusion or count of equivalent paths. Where two fragments meet, a constant is per site, and is to be multiplied by both coverages. The adsorbate's atoms vibrate harmonically on a rigid slab, with imaginary modes and those under 50 cm⁻¹ raised to that, which understates the entropy of what is loosely bound.", "°C": [200, 300, 400], "forward": {"rev-vdW-DF2_zero_point_change_to_the_top_eV": -0.07, "rev-vdW-DF2_prefactor_over_the_top_at_300_°C_per_s": "2.7e+13", "log10_rate_constant_per_s": {"rev-vdW-DF2": [3.0, 4.9, 6.2], "r²SCAN+rVV10": [3.6, 5.4, 6.7], "optB88-vdW": [3.1, 5.0, 6.3], "RPBE": [4.3, 6.0, 7.2], "range": [1.3, 1.1, 1.0], "range_without_RPBE": [0.6, 0.5, 0.5]}}, "backward": {"rev-vdW-DF2_zero_point_change_to_the_top_eV": -0.04, "rev-vdW-DF2_prefactor_over_the_top_at_300_°C_per_s": "1.7e+13", "log10_rate_constant_per_s": {"rev-vdW-DF2": [-0.4, 2.1, 3.8], "r²SCAN+rVV10": [-1.5, 1.2, 3.0], "optB88-vdW": [1.1, 3.3, 4.8], "RPBE": [0.0, 2.3, 4.0], "range": [2.6, 2.1, 1.8], "range_without_RPBE": [2.6, 2.1, 1.8]}}}, "in_rev-vdW-DF2": {"apart": {"CCCHCO*": "C to 1 Co and 1 Si; C to 1 Co; O to 1 Si", "CHCC*": "C to 2 Co and 2 Si; C to 1 Co and 1 Si (×2)", "CO*": "C to 1 Co"}, "along_the_path": {"before": {"eV_against_the_top_on_the_structures_mesh": -0.16, "parting_C3–C5_Å": 1.56, "bonded": "C to 1 Co and 1 Si; C to 1 Si (×2); C to 1 Co"}, "top": {"eV_against_the_top_on_the_structures_mesh": 0.0, "parting_C3–C5_Å": 1.9, "bonded": "C to 1 Co and 1 Si; C to 1 Si (×2); C to 1 Co"}, "after": {"eV_against_the_top_on_the_structures_mesh": -0.71, "parting_C3–C5_Å": 2.96, "bonded": "C to 1 Co and 1 Si (×2); C to 1 Si; C to 1 Co"}}, "at_the_top": {"bonds_to_the_slab_Å": {"C1–Si(s)": [1.82], "C1–Co(s)": [2.08], "C2–Si(s)": [2.4], "C3–Si(s)": [1.9], "C5–Co(s)": [1.88]}, "own_bonds_Å": {"C1–C2": 1.27, "C2–C3": 1.38, "C3–H4": 1.09, "C3–C5": 1.9, "C5–O6": 1.19}, "bader_charge_e": -1.79, "bader_charges_e": {"C1": -0.73, "C2": -0.3, "C3": -0.56, "H4": 0.1, "C5": 0.8, "O6": -1.1}, "work_function_eV": {"clean": 5.15, "with_it": 5.12}, "d_band_centre_of_the_bonded_atoms_when_clean_eV": -1.26, "largest_move_of_a_slab_atom_Å": 0.27, "wavenumbers_cm-1": "433i 81 103 219 269 296 334 368 414 448 525 588 817 1015 1110 1743 1843 3073", "structure_Å": "C1 0.00 0.00 1.27; C2 -1.14 -0.26 1.75; C3 -2.44 -0.73 1.84; H4 -3.09 -0.60 2.71; C5 -2.53 -2.60 1.47; O6 -2.58 -3.22 2.48; Co(s) -0.75 0.65 -0.56; Si(s) 1.31 -0.44 0.09; Si(s) -2.81 -0.31 0.03; Co(s) -2.59 -2.61 -0.41"}}, "run_times": ["a search for a fragment's poses with the learned potential PET-MAD (114 atoms): 1,306 s on 16 vCPUs (AMD EPYC).", "a search for a step's saddles with the learned potential PET-MAD (114 atoms): 2,044 s on 16 vCPUs (AMD EPYC).", "rev-vdW-DF2 search for a saddle and its ends in our DFT code, with the learned potential PET-MAD choosing the steps, 2 runs (114 atoms): 716 to 778 s each on 16 vCPUs (AMD EPYC).", "rev-vdW-DF2 relaxation of a slab in our DFT code (108 atoms): 32 s on 16 vCPUs (AMD EPYC).", "rev-vdW-DF2 single point on a slab in our DFT code, with a search for lower electronic states, 3 runs (108 to 114 atoms): 19 to 417 s each on 16 vCPUs (AMD EPYC).", "r²SCAN+rVV10 single point on a slab in our DFT code, with a search for lower electronic states, 2 runs (108 to 114 atoms): 115 to 253 s each on 16 vCPUs (AMD EPYC).", "optB88-vdW single point on a slab in our DFT code, with a search for lower electronic states, 2 runs (108 to 114 atoms): 45 to 86 s each on 16 vCPUs (AMD EPYC).", "RPBE single point on a slab in our DFT code, with a search for lower electronic states, 2 runs (108 to 114 atoms): 34 to 69 s each on 16 vCPUs (AMD EPYC).", "searches for saddles and their ends with a learned potential, and not DFT (114 atoms): 18 s on one shared H100.", "rev-vdW-DF2 force constants of an adsorbate by finite differences in our DFT code (114 atoms): 920 s on 16 vCPUs (AMD EPYC)."]}